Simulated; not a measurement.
{"formula": "CuS2", "space_group": "Pa-3", "property": "optical response and colour of a metal", "method": {"name": "r²SCAN+rVV10", "program": "dft", "known_error": "In our tests on 21 metals, its reflectance near 633 nm missed the measured one by 4 percentage points in the median, but by 19 to 28 in copper, TiN and AuAl₂, and in an earlier test by 38 in VN."}, "notes": ["The spectrum is that of independent particles, without local fields or spin–orbit coupling. The free electrons' damping isn't calculated, but taken as 0.1 eV. The transitions between bands are smeared by 0.1 eV, and their lifetimes, which would smooth peaks and dips, are left out.", "A reflectance is a flat surface's at normal incidence, and the colour is that of its mirror reflection in daylight. They and ε are means over polarisations. The film is free-standing and has that mean ε, and the sunlight is AM1.5G. The sphere is far smaller than the wavelength, and a value for a range is a mean over photon energy. The dip is the lowest clear local minimum from 390 to 750 nm, and its place is only rough.", "r²SCAN+rVV10 puts the filled d bands of Cu too high, so any transitions from them begin too low, in a true metal by some tenths of an eV.", "The lowest plasmon is taken as the first energy at which ε₁ rises through zero with an ε₂ under 2, or under 5 if that zero is sharp. The strongest peak of energy loss can lie far higher.", "The remaining notes are on the crystal's structure and ground state.", "The measured crystal that matches it was made under high pressure, and may be only metastable at normal pressure."], "caution": "The crystal's structure or ground state is in some doubt; see the notes after the results.", "structure": {"cell": {"a": 5.757}, "sites": [["Cu", "4a", 0, 0, 0], ["S", "8c", 0.3985, 0.3985, 0.3985]], "relaxed_in": "r²SCAN+rVV10", "starting_structure": "a calculated one from the Materials Project"}, "values": {"unscreened_plasma_energy_of_free_electrons_eV": 4.42, "lowest_plasmon_eV": 1.9, "interband_onset_eV": null, "width_of_clear_window_above_plasmon_eV": 0.0, "reflectance_percent": {"450 nm": 27, "550 nm": 12, "633 nm": 8, "650 nm": 16}, "permittivity_at_633_nm": {"ε1": 0.74, "ε2": 1.2}, "dip_in_reflectance": {"wavelength_nm": 610, "reflectance_percent": 5}, "interband_ε2": {"0.5 eV": 18, "0.75 eV": 13, "1 eV": 8.7, "1.25 eV": 4.8, "1.5 eV": 3.5, "2 eV": 0.85, "3 eV": 6.5, "5 eV": 3.7}, "colour_CIELAB": {"L*": 42, "a*": -1, "b*": -29, "C*": 29}, "sunlight_absorbed_by_an_opaque_piece_percent": 53, "daylight_through_a_10_nm_film_percent": 85, "absorption_of_a_small_sphere_in_water_um2_per_um3": {"400 to 700 nm": 11, "700 to 1350 nm": 25}, "mean_interband_ε2_from_800_to_2500_nm": 8.8}, "ground_state": {"method": "r²SCAN+rVV10", "program": "dft", "energy_above_hull_meV_per_atom": 0, "magnetic_order": "none"}, "notes_on_the_results": {"notes": ["With the transitions between bands, the lowest plasmon lies at 1.90 eV, where the mean ε₁ rises through zero and ε₂, with the free electrons' part, is 1.4.", "Up to 8 eV, the mean ε₂ of the transitions between bands has local peaks of 7.8 at 3.2 eV, 7.7 at 6.0 eV and 11 at 7.6 eV. It is already over 1 at 0.3 eV, the lowest energy that is looked at, so no onset is given. But it falls under 1 higher up. Counting only energies below 5 eV, it stays there longest from 1.94 eV, and that stretch ends at 2.36 eV. It is over 1 at the plasmon, so no clear window, in which it would stay under 1, opens there.", "Between 0.5 and 5 eV, a small sphere of it in water absorbs with its most prominent peak at 1.69 eV, where its cross-section for each volume is 62 μm² per μm³ and ε is −2.6 + 2.6i. The sphere's plasmon needs ε₁ near −3.5 and a small ε₂.", "The remaining notes are on the crystal's structure and ground state.", "The crystal's relaxation began in space group Pbca with 12 atoms in the primitive cell, and ended within 0.03 Å of the higher symmetry of space group Pa-3.", "The crystal's strongest bonds, judged by their lengths, formed layers before its relaxation, and now form a three-dimensional network."]}, "run_times": {"this_property": ["r²SCAN+rVV10 single point with independent-particle optics (12 atoms, 432 k-points, 122 bands, k·p interpolation between the k-points): 88 s on 4 vCPUs (Intel Xeon)."]}}